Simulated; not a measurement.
{"step": "Ni(iPr-dad)2* → Ni(iPr-dad)* + iPr-dad*", "covered_by": "CH3*, 12 in the cell, or 7.3 a nm²", "abbreviations": {"iPr-dad": "1,4-diisopropyl-1,4-diazabutadiene, C8H16N2"}, "face": "NiAl(110)", "about": "Part of a network of reactions for the thermal atomic layer deposition of NiAl on itself. The slab was cut from the crystal at rev-vdW-DF2's lattice (a = 2.881 Å), and is 6.2 Å thick, with its lowest 50% of atoms held and Al and Ni outermost. In rev-vdW-DF2 it had the lowest surface energy of 8 endings of 5 low-index faces that aren't polar, each in its smallest cell, at chemical potentials midway between those of the film's equilibria with its two neighbouring solids. In rev-vdW-DF2's tests of this slab with Cl, CO and an adatom, a finer k-mesh than the energies' moved an energy of adsorption by up to 0.02 eV (1.2%), a wider cell (where the site was the same) by 0.01 eV (1.1%), and more held layers by 0.04 eV (2.9%), where the percentages are of those energies' mean size.", "method": "Plane-wave PAW DFT in our DFT code. rev-vdW-DF2 made the structures and vibrations, from starts that learned potentials proposed, and r²SCAN+rVV10, optB88-vdW and RPBE are single points on those structures. optB88-vdW is close kin to rev-vdW-DF2, so their agreement shows little. RPBE has no dispersion, so it binds large fragments too weakly, to the slab and to each other. A star marks what is adsorbed. Energies are electronic, with no zero-point energy unless they say so. PET-MAD ran with D3 dispersion. The slab is Al56Ni56, with its lowest 56 atoms held, in a cell of 1.64 nm² by 30 Å, with a dipole correction. Its k-mesh is 2×2 shifted for structures and 3×3 for energies, which are extrapolated from a Gaussian smearing of 0.2 eV. Each energy had a search for lower electronic states. rev-vdW-DF2's also tested for a magnet, and the other methods have spin only where it found one. In a bond or a structure the slab's atoms are marked (s) and the layer's (l), and z is from the slab's highest atom under the layer alone. Atoms count as bonded within 1.22 times the sum of their covalent radii plus 0.1 Å, and hollows of different stacking aren't told apart. Wavenumbers are with the slab held still, so by the reduced mass the stretch of a bond to one of its atoms is too low, by up to about half where that atom is much the lighter. The layer is held still too, so the stretch of a heavy atom's bond to one of its light atoms can be several times too low. The layer's copies are spectators, and whatever the equation names is added to them. Every structure has that same count, which stay whole on the slab but are arranged anew, and its energy is taken against the layer alone, as its own search arranged it, which needn't be the lowest way. What is added can squeeze the spectators into the rest of a small cell, which can cost more than on a wide face at this coverage. Only a metal atom that is added, bare or in a complex, may bond to spectators, and not if one of its ligands is their like. Any other bond to one counts as another species, and so as another step. Whether such a layer would form, or last at a process's temperature, isn't tested here. Each reactant and product is at its lowest found, in a cell of its own with the whole layer. But Ni(iPr-dad)2* was sought by landing the free molecule, so a lower form may lie behind a barrier. A path may pass through such a form, and the values still count from the given one.", "the_layer_alone_in_rev-vdW-DF2": {"copies_by_their_bonds": {"C to 1 Al": 7, "C to 1 Al and 2 Ni": 5}}, "search": "The learned potential PET-MAD began 32 scans, tried tops in 112 further arrangements of the spectators, and refined the lowest. DFT tried 2 of its lowest paths, and a lower one may exist. Moves between sites, of the spectators too, are taken to be faster than the step.", "known_errors": ["Against 15 barriers of small molecules on Ru, Rh, Ir and NiAl, derived from measurements (three are those of functionals that match molecular beams, one of them RPBE), the mean absolute error was 0.41 eV (46% of the mean size) in rev-vdW-DF2, 0.50 (55%) in r²SCAN+rVV10, 0.35 (39%) in optB88-vdW and 0.16 (18%) in RPBE. On average rev-vdW-DF2 put the 7 from the gas 0.56 eV (77%) too low, the 5 splittings on the surface 0.29 eV (31%) too low and the 3 recombinations 0.28 eV (22%) too high. In rev-vdW-DF2, 29 differences between them of over 0.2 eV (0.87 on average) were 58% off, and 86% had the right sign. So rev-vdW-DF2 missed our pass mark (0.2 eV and 25%, with differences under 50% off and 85% right in sign). RPBE met it. Trends between faces are barely tested. No measured case had a halogen, a precursor or a large ligand, or was on Mo or a silicide.", "In all 26 whole reactions that were checked against tabulated enthalpies (of metal halides, carbonyls and RuO₄), all four methods put the way from the gaseous precursor to the film too far uphill, by a mean 1.6 to 1.9 eV a molecule (47% to 57% of the mean size). Their spread doesn't show this error, and how it's shared among the steps is unknown.", "That check is of clean faces. Among spectators only two values were checked, water's binding among O on Ru and CO's barrier to burning among O on Rh (with 0.44 of a layer, against the measured 0.5), and the mean absolute error was 0.18 eV (20% of the mean size) in rev-vdW-DF2, 0.33 (37%) in r²SCAN+rVV10, 0.18 (21%) in optB88-vdW and 0.27 (30%) in RPBE. These are too few for a pass.", "A lower arrangement may exist. A fragment that is no step's reactant has seldom had such a start.", "Of 161 random states and tops on covered faces, a search twice as long from another seed found one lower by over 0.1 eV for 29 (18%), by 1.12 eV at most, and only a higher one for 25. It found one for 1 of the 2 that had none.", "In 14 random cases with no spin in the narrower cells, VASP's r²SCAN+rVV10 gave the saddles' heights over their two ends within 0.008 eV of this program's on average (1.0% of their mean size), and 0.04 eV at worst."], "outcome": "The top is a saddle that was converged on DFT's forces, with a negative curvature along its mode. DFT relaxations from its two sides gave the structures before and after it. Those could stop at 0.05 eV/Å, so either may be a shelf and no true minimum.", "top_above_the_reactants_eV": {"covered": {"rev-vdW-DF2": 2.09, "r²SCAN+rVV10": 1.77, "optB88-vdW": 1.96, "RPBE": 2.28, "range": "0.51 eV, 25% of their mean size (0.32 eV without RPBE)"}}, "top_above_the_free_molecule_eV": {"covered": {"rev-vdW-DF2": 1.33, "r²SCAN+rVV10": 0.98, "optB88-vdW": 0.9, "RPBE": 2.8, "range": "1.90 eV, 126% of their mean size (0.43 eV without RPBE)", "signs": "agree"}}, "rates": {"about": "By transition-state theory, at kT/h over the highest in free energy of the top and the two sides, with no tunnelling, diffusion or count of equivalent paths. Where two fragments meet, a constant is per site, and is to be multiplied by both coverages. The adsorbate's atoms vibrate harmonically on a rigid slab, with imaginary modes and those under 50 cm⁻¹ raised to that, which understates the entropy of what is loosely bound. They leave out the layer's own vibrations and the entropy of its arrangements. The products apart have no energy here, so no rise to them is counted.", "°C": [200, 300, 400], "forward": {"rev-vdW-DF2_zero_point_change_to_the_top_eV": -0.05, "rev-vdW-DF2_prefactor_over_the_top_at_300_°C_per_s": "8.6e+12", "log10_rate_constant_per_s": {"rev-vdW-DF2": [-8.8, -5.0, -2.3], "r²SCAN+rVV10": [-5.5, -2.2, 0.1], "optB88-vdW": [-7.4, -3.8, -1.3], "RPBE": [-10.9, -6.7, -3.7], "range": [5.4, 4.5, 3.8], "range_without_RPBE": [3.3, 2.8, 2.4]}}, "from_the_gas": {"about": "Of an ideal gas that is trapped at every collision, and then either leaves or takes this step, on 15 sites a nm². It assumes a free way to where the path begins, which may be a ready hole in the layer, so the real chance may be orders of magnitude lower.", "collisions_per_site_and_s_at_10_Pa": [4400.0, 4000.0, 3700.0], "log10_chance_per_collision_if_the_way_in_is_free": {"rev-vdW-DF2": [-20.0, -17.4, -15.5], "r²SCAN+rVV10": [-16.2, -14.2, -12.8], "optB88-vdW": [-15.5, -13.6, -12.2], "RPBE": [-35.6, -30.2, -26.4], "range": [20.1, 16.6, 14.2], "range_without_RPBE": [4.5, 3.8, 3.3]}}}, "in_rev-vdW-DF2": {"apart": {"Ni(iPr-dad)2*": "it lies clear of the slab"}, "along_the_path": {"before": {"eV_against_the_top_on_the_structures_mesh": -0.76, "parting_Ni1–N12_Å": 1.88, "bonded": "it lies clear of the slab"}, "top": {"eV_against_the_top_on_the_structures_mesh": 0.0, "parting_Ni1–N12_Å": 2.69, "bonded": "it lies clear of the slab; Ni to a spectator's C"}, "after": {"eV_against_the_top_on_the_structures_mesh": -0.12, "parting_Ni1–N12_Å": 3.72, "bonded": "it lies clear of the slab; Ni to a spectator's C"}}, "at_the_top": {"bonds_to_the_slab_Å": "none, and the nearest contact is 3.85 Å", "own_bonds_Å": {"C2–C6": 1.53, "C6–C8": 1.53, "C6–N12": 1.48, "N12–C13": 1.28, "C13–C15": 1.48, "C15–N17": 1.28, "N17–C18": 1.47, "C18–C20": 1.53, "C18–C24": 1.53, "C28–C32": 1.53, "C32–C34": 1.53, "Ni1–N38": 1.95, "C32–N38": 1.47, "N38–C39": 1.32, "C39–C41": 1.42, "Ni1–N43": 1.91, "C41–N43": 1.32, "N43–C44": 1.47, "C44–C46": 1.53, "C44–C50": 1.53}, "bader_charge_e": 0.38, "bader_charges_e": {"Ni1": 0.74, "C2": 0.03, "C6": 0.33, "C8": 0.01, "N12": -1.07, "C13": 0.65, "C15": 0.67, "N17": -1.07, "C18": 0.35, "C20": 0.01, "C24": 0.03, "C28": 0.03, "C32": 0.35, "C34": 0.02, "N38": -1.07, "C39": 0.5, "C41": 0.52, "N43": -1.08, "C44": 0.36, "C46": 0.02, "C50": 0.01}, "work_function_eV": {"the_layer_alone": 4.2, "with_it": 3.23}, "moment_of_the_cell_μB": 1.31, "wavenumbers_cm-1": "87i 35 43 46 50 57 59 69 73 74 75 85 92 97 100 106 111 120 131 141 144 156 182 213 224 234 246 248 256 258 265 276 277 283 284 314 327 361 366 378 387 415 427 430 450 475 483 515 521 532 583 689 704 763 785 829 843 847 865 874 893 899 899 904 906 922 923 924 929 935 953 979 996 1009 1061 1090 1100 1102 1108 1119 1120 1134 1144 1144 1150 1157 1164 1232 1257 1264 1278 1280 1296 1297 1310 1327 1338 1339 1339 1344 1354 1358 1360 1362 1368 1372 1389 1424 1425 1427 1430 1432 1433 1434 1434 1443 1445 1446 1447 1450 1454 1455 1456 1462 1506 1564 1659 2867 2881 2897 2925 2932 2935 2937 2940 2942 2943 2943 2945 2947 2952 3002 3003 3004 3005 3006 3008 3008 3009 3011 3012 3017 3025 3026 3028 3029 3042 3042 3063", "to_the_nearest_spectators_Å": ["Ni1–C(l) 2.17", "H19–H(l) 2.08", "H33–H(l) 2.08"]}}, "notes": ["Ni(iPr-dad)2* is bound differently on the clean face (Ni to 2 Al and 1 Ni; N to 1 Al (×2); C to 1 Ni), so the two faces' values are of unlike states.", "On the clean face, the reactants are still whole on both sides of the saddle, so it only changes how they're bound.", "In RPBE the reactant lies above the free molecule at this structure, so barriers and rates from that state mean little there."], "run_times": ["a search for a fragment's layers with the learned potential PET-MAD (208 atoms): 7,229 s on 16 vCPUs (AMD EPYC).", "anneals by molecular dynamics, and relaxations with a learned potential, and not DFT (160 atoms): 161 s on one shared H100.", "relaxations with a learned potential, and not DFT (160 atoms): 2 s on one shared H100.", "rev-vdW-DF2 relaxation of a slab in our DFT code, 4 runs (160 atoms): 158 to 343 s each on 16 vCPUs (AMD EPYC, Intel Xeon).", "rev-vdW-DF2 single point on a slab in our DFT code, with a search for lower electronic states, 3 runs (160 atoms): 78 to 674 s each on 16 vCPUs (AMD EPYC).", "a search for a fragment's poses with the learned potential PET-MAD (165 atoms): 1,870 s on 16 vCPUs (AMD EPYC).", "a search for a step's saddles with the learned potential PET-MAD, 2 runs (165 to 213 atoms): 10,617 to 11,447 s each on 16 vCPUs (AMD EPYC, Intel Xeon).", "a search for a fragment's poses among spectators with the learned potential PET-MAD (213 atoms): 1,346 s on 16 vCPUs (Intel Xeon).", "rev-vdW-DF2 search for a saddle and its ends in our DFT code, with the learned potential PET-MAD choosing the steps (213 atoms): 27,299 s on 16 vCPUs (Intel Xeon).", "r²SCAN+rVV10 single point on a slab in our DFT code, with a search for lower electronic states (160 atoms): 412 s on 16 vCPUs (AMD EPYC).", "optB88-vdW single point on a slab in our DFT code, with a search for lower electronic states (160 atoms): 414 s on 16 vCPUs (Intel Xeon).", "RPBE single point on a slab in our DFT code, with a search for lower electronic states (160 atoms): 95 s on 16 vCPUs (AMD EPYC).", "rev-vdW-DF2 single point on a slab in our DFT code, with a search for lower electronic states (213 atoms): 450 s on 32 vCPUs (Intel Xeon).", "r²SCAN+rVV10 single point on a slab in our DFT code, with a search for lower electronic states (213 atoms): 412 s on 32 vCPUs (AMD EPYC).", "optB88-vdW single point on a slab in our DFT code, with a search for lower electronic states (213 atoms): 336 s on 32 vCPUs (Intel Xeon).", "RPBE single point on a slab in our DFT code, with a search for lower electronic states (213 atoms): 239 s on 32 vCPUs (Intel Xeon).", "rev-vdW-DF2 force constants of an adsorbate by finite differences in our DFT code, 9 runs (213 atoms): 2,464 to 7,705 s each on 16 vCPUs (Intel Xeon)."]}